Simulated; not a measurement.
{"formula": "Nb5Ru6Ge", "space_group": "Immm", "property": "Mössbauer parameters", "of": {"nucleus": "99Ru"}, "method": {"name": "r²SCAN", "program": "dft", "known_error": "In our tests its isomer shifts missed 11 measured ones by 0.06 mm/s on average, of a range of 1.9."}, "notes": ["The parameters are for atoms at rest. Velocities are for the γ ray of 89.4 keV. The coupling is eQVzz, for the excited level's tabulated quadrupole moment Q of +231 mb (Stone, IAEA, INDC(NDS)-0833, 2021). A site's number counts its element's sites in the structure's order.", "The isomer shift is against Ru metal, from the density at the nucleus by a straight line that is fitted to the measured shifts of 11 sites. Four of those are complex ions, which we calculated in salts of our own choice. We haven't compared this nucleus's calculated couplings with measured ones."], "structure": {"cell": {"a": 4.29, "b": 6.738, "c": 12.752}, "sites": [["Nb", "2a", 0, 0, 0], ["Nb", "4i", 0, 0, 0.3261], ["Nb", "4j", 0.5, 0, 0.1474], ["Ru", "4h", 0, 0.2197, 0.5], ["Ru", "8l", 0, 0.2686, 0.1677], ["Ge", "2d", 0.5, 0, 0.5]], "relaxed_in": "r²SCAN", "starting_structure": "a calculated one from the Alexandria database"}, "values": {"sites": {"Ru1": {"isomer_shift_mm_per_s": -0.13, "quadrupole_coupling_mm_per_s": -0.2, "Vzz_1e21_V_per_m2": -2.62, "asymmetry": 0.05, "Vzz_axis": "along b"}, "Ru2": {"isomer_shift_mm_per_s": -0.09, "quadrupole_coupling_mm_per_s": 0.36, "Vzz_1e21_V_per_m2": 4.71, "asymmetry": 0.01, "Vzz_axis": "at 49° to its shortest bond (to Ge)"}}, "mean_isomer_shift_mm_per_s": -0.1}, "ground_state": {"method": "r²SCAN", "program": "dft", "energy_above_hull_meV_per_atom": 24, "magnetic_order": "none"}, "notes_on_the_results": {"notes": ["By Löwdin's projections, Ru1's d orbitals hold 7.38 electrons, and dxy + dx²−y² − (dxz + dyz)/2 − dz² is −0.03, with z along the axis of Vzz; Ru2's d orbitals hold 7.33 electrons, and dxy + dx²−y² − (dxz + dyz)/2 − dz² is 0.00, with z along the axis of Vzz. These counts move charge from anions to cations, so they compare only between sites with like neighbours, and to about 0.03 electron. A positive imbalance makes Vzz more positive, but uneven p orbitals, which aren't counted, often outweigh it."]}, "run_times": {"this_property": ["r²SCAN single point with electric field gradients (12 atoms, 1,080 k-points): 16 s on 16 vCPUs (AMD EPYC).", "r²SCAN single point with electric field gradients (12 atoms, 480 k-points): 30 s on 4 vCPUs (AMD EPYC).", "r²SCAN single point (12 atoms, 480 k-points): 52 s on 4 vCPUs (AMD EPYC).", "Together these used 9.7 vCPU-minutes."]}}